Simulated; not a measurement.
{"formula": "C7H4N4S", "space_group": "P2_1/c", "property": "spin–orbit splittings at the band edges", "method": {"name": "r²SCAN with spin–orbit coupling", "program": "dft", "known_error": "In our tests on 11 semiconductors with no atom heavier than tellurium, r²SCAN's split-off energies were typically 5% under the measured ones (in Carrier and Wei, arXiv:cond-mat/0403409), while its gaps are usually too narrow, and its spin splittings have had only one test against measurement (Sakano et al., arXiv:1205.3005)."}, "notes": ["The bands, and so the gap, were made self-consistent with spin–orbit coupling, with no atom moved.", "The crystal has an inversion, which with time reversal keeps every level twofold, so no band's spins are split.", "Coordinates of k are in the reciprocal axes of the conventional cell.", "The remaining notes are on the crystal's structure and ground state.", "In a crystal of molecules, the gap in r²SCAN+rVV10 was typically 35 to 45% narrower than by G₀W₀ in our tests."], "values": {"r²SCAN_gap_without_the_coupling_eV": 2.96, "r²SCAN_gap_with_the_coupling_eV": 2.96, "valence_top_at": "Γ", "conduction_bottom_at": "near k = (0.5, 0.38, 0)", "valence_spin_splitting_meV": 0, "valence_spin_splitting_coefficient_α_eV_Å": 0, "conduction_spin_splitting_meV": 0, "conduction_spin_splitting_coefficient_α_eV_Å": 0}, "structure": {"cell": {"a": 8.609, "b": 9.267, "c": 9.033, "beta": 90.83}, "sites": [["C", "4e", 0.0825, 0.133, 0.3], ["C", "4e", 0.147, 0.2382, 0.3884], ["C", "4e", 0.2425, 0.1814, 0.5021], ["C", "4e", 0.2487, 0.0324, 0.4997], ["C", "4e", 0.2629, 0.6824, 0.5298], ["C", "4e", 0.3353, 0.5609, 0.0964], ["C", "4e", 0.3443, 0.711, 0.1094], ["H", "4e", 0.0063, 0.1442, 0.2046], ["H", "4e", 0.1271, 0.1474, 0.8734], ["H", "4e", 0.3038, 0.2479, 0.5824], ["H", "4e", 0.4726, 0.0906, 0.728], ["N", "4e", 0.1949, 0.5952, 0.4639], ["N", "4e", 0.4374, 0.5147, 0.2012], ["N", "4e", 0.4499, 0.7431, 0.2191], ["N", "4e", 0.4948, 0.124, 0.2267], ["S", "4e", 0.1368, 0.5355, 0.8554]], "relaxed_in": "r²SCAN+rVV10", "starting_structure": "a measured one from the Crystallography Open Database"}, "ground_state": {"method": "r²SCAN+rVV10", "program": "dft", "energy_above_hull_meV_per_atom": 322, "magnetic_order": "none"}, "notes_on_the_results": {"notes": ["Without the coupling, neither edge is a threefold level that lies clear of the other bands, so no split-off energy is given."]}, "run_times": {"this_property": ["r²SCAN single point, 2 runs (64 atoms): 14 s (16 k-points) and 22 s (54 k-points) on 16 vCPUs (Intel Xeon).", "r²SCAN single point with band energies, 3 runs (64 atoms, 16 k-points): from 7 s (bands at 15 k-points) to 59 s (bands at 69 k-points) on 16 vCPUs, summing to 87 s.", "r²SCAN+SOC single point with band energies (64 atoms, 16 k-points, with a search for the band edges over many further k-points): 38 s on 16 vCPUs (Intel Xeon).", "Together these used 43 vCPU-minutes."]}}